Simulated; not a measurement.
{"formula": "CrN", "space_group": "P6_3/mmc", "property": "band gap and magnetic moments under pressure", "method": {"name": "r²SCAN, from cells of slightly less and more volume with the shape and atoms relaxed, at 0 K", "program": "dft", "known_error": "In our tests of r²SCAN on nine mostly stiff crystals without moments, the gap's dE/d ln V was on average 1.0 eV from the measured one and its dE/dP 7 meV per GPa, though a soft crystal's error per GPa can be many times that, and those tests say nothing of a magnet's slopes."}, "notes": ["The remaining notes are on the crystal's structure and ground state.", "r²SCAN can choose the wrong magnetic order, or give one to a crystal that really has none."], "caution": "Some of these results are doubtful; see the notes after them.", "structure": {"cell": {"a": 2.863, "c": 4.983}, "sites": [["Cr", "2a", 0, 0, 0], ["N", "2c", "1/3", "2/3", 0.25]], "relaxed_in": "r²SCAN", "starting_structure": "a calculated one from the Open Quantum Materials Database"}, "values": {"gap_slope_with_pressure_meV_per_GPa": -1.1, "gap_slope_with_log_volume_eV": 0.29, "least_direct_gap_slope_with_log_volume_eV": 1.31, "log_moment_slope_with_log_volume": 0.7, "hydrostatic_bulk_modulus_GPa": 261}, "measured": ["Measured on CrN (Pnma): bulk modulus 243 GPa (zero-pressure modulus from compression).", "Measured on CrN (Pnma): bulk modulus 262 GPa (powder, 295 K, synchrotron XRD in a diamond-anvil cell)."], "ground_state": {"method": "r²SCAN", "program": "dft", "energy_above_hull_meV_per_atom": 22, "band_gap_eV": 1.25, "magnetic_order": "antiferromagnetic"}, "notes_on_the_results": {"notes": ["With 2% less and more volume (steps of 0.02 in ln V), and the shape and atoms relaxed, in the same magnetic order, the pressure changes by +5.42 and −5.01 GPa, which is a bulk modulus of 261 GPa. Each 1% of volume changes a by 0.39% and c by 0.22%.", "The r²SCAN gap changes by −6 meV when squeezed and by +6 meV when stretched, so dE/d ln V is 0.29 eV and dE/dP is −1.1 meV per GPa.", "The least direct gap changes by −26 meV when squeezed and by +26 meV when stretched, so its dE/d ln V is 1.31 eV and its dE/dP is −5.0 meV per GPa.", "The integral of the spin density's size, which is 1.33 μB per atom, changes by −1.44% when squeezed and by +1.38% when stretched, so d ln m/d ln V is 0.70.", "A slope of under 1 eV in the volume is within the method's error, so even its sign is unsure.", "The remaining notes are on the crystal's structure and ground state.", "The crystal lies 22 meV per atom above another structure of this formula, a measured one (COD 9016422) in space group Fm-3m.", "A non-collinear magnetic order, of which none was calculated, is likely to be lower.", "In its magnetic order, a distortion strains the crystal by up to 0.7% and shifts atoms by up to 0.06 Å, which is averaged out in the structure that is given.", "Without a U, the gap in r²SCAN of a compound with moments on an open d shell can be several times too narrow."]}, "run_times": {"this_property": ["r²SCAN relaxation in a fixed cell, 6 runs (16 atoms, 256 k-points, spin-polarised): from 8 s (1 step) to 21 s (5 steps) on 16 vCPUs (AMD EPYC), summing to 77 s.", "r²SCAN single point with band energies, 3 runs (16 atoms, 256 k-points, spin-polarised): from 10 s (bands at 38 k-points) to 13 s (bands at 37 k-points) on 16 vCPUs (AMD EPYC), summing to 34 s.", "Together these used 30 vCPU-minutes."]}}